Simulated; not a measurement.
{"formula": "La4CuZnRh2O12", "space_group": "P-1", "property": "band gap", "method": {"name": "HSE06, without phonons or spin–orbit coupling", "program": "dft", "known_error": "In our tests on 44 magnetic insulators of 3d metals, HSE06 missed the measured gap, mostly an edge of absorption, by 0.7 eV on average, and was usually too wide."}, "notes": ["The least direct gap is taken within one spin.", "An atomic sphere holds only a third to three quarters of a 4d or 5d ion's spin.", "Coordinates of k are in the reciprocal axes of the conventional cell.", "The remaining notes are on the crystal's structure and ground state.", "r²SCAN binds monovalent Cu in oxides too weakly against divalent Cu and the metal, by about 0.1 eV for each Cu atom in our test against measurement. So it makes Cu₂O unstable against CuO and Cu, though the real one is stable.", "Without a U, r²SCAN can turn an insulating oxide or halide with moments into a metal.", "r²SCAN can give a metal moments that are too large, or that the real one lacks, and can choose the wrong order."], "caution": "Some of these results are doubtful; see the notes after them.", "values": {"band_gap_eV": 0.97, "gap_type": "indirect", "valence_top_at": "zone-boundary point k = (0.5, 0, −0.5)", "conduction_bottom_at": "zone-boundary point k = (0, 0.5, −0.5)", "least_direct_gap_eV": 1.01, "least_direct_gap_at": "zone-boundary point k = (0, 0.5, −0.5)", "sizes_of_the_largest_moments_within_atomic_spheres_μB": {"Cu": 0.79, "Rh": 0.6}}, "structure": {"cell": {"a": 5.55, "b": 5.63, "c": 7.907, "alpha": 90.18, "beta": 90, "gamma": 90.03}, "sites": [["La", "2i", 0.0074, 0.5476, 0.7522], ["La", "2i", 0.4896, 0.0488, 0.7509], ["Cu", "1a", 0, 0, 0], ["Zn", "1h", 0.5, 0.5, 0.5], ["Rh", "1b", 0, 0, 0.5], ["Rh", "1e", 0.5, 0.5, 0], ["O", "2i", 0.0858, 0.0193, 0.2491], ["O", "2i", 0.1985, 0.2871, 0.5448], ["O", "2i", 0.2058, 0.2948, 0.9554], ["O", "2i", 0.2879, 0.7991, 0.5439], ["O", "2i", 0.2967, 0.7908, 0.9545], ["O", "2i", 0.418, 0.5187, 0.2489]], "relaxed_in": "r²SCAN", "starting_structure": "a calculated one from the Materials Project"}, "ground_state": {"method": "r²SCAN", "program": "dft", "energy_above_hull_meV_per_atom": 3, "band_gap_eV": 0.0, "magnetic_order": "ferromagnetic"}, "notes_on_the_results": {"notes": ["Both edges belong to the minority spin.", "HSE06 can hold up moments and open a false gap in a compound of a 4d or 5d metal that is really a metal, as many ruthenates and molybdates are.", "The structure was relaxed as a metal's, since r²SCAN leaves it no gap.", "The remaining notes are on the crystal's structure and ground state.", "The ground state leaves out spin–orbit coupling, which is strong on Rh, and can change or remove the moments, and with them the order and any gap."]}, "run_times": {"this_property": ["HSE06 single point with band energies, 3 runs (20 atoms, 64 k-points, spin-polarised): from 5.4 min to 6.8 min (both of those: bands at 2 k-points) on 16 vCPUs (AMD EPYC), summing to 18 min.", "PBEsol+U single point, 7 runs (20 atoms, 12 k-points, spin-polarised): 15 to 19 s each on 4 vCPUs (AMD EPYC), summing to 1.9 min.", "PBEsol+U search for the lowest filling of the orbitals (20 atoms, 12 k-points, spin-polarised, light settings): 2.6 min on 4 vCPUs (AMD EPYC).", "Together these used 5.2 vCPU-hours."]}}